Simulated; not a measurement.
{"formula": "RbCl5", "space_group": "Cm", "property": "refractive index and optical absorption", "method": {"name": "r²SCAN+rVV10 by independent particles, moved to HSE06's gap, without excitons, local fields, phonons or spin–orbit coupling", "program": "dft", "known_error": "In our tests on 54 crystals with direct gaps over 1.2 eV, it missed the refractive index measured below the gap by 3% on average, while Abbe numbers were about a quarter too high, and absorption near the edge was often only half the measured."}, "notes": ["Local fields would lower the index and the absorption most for light polarised perpendicular to its layers. In our tests on four layered semiconductors, that index less the one within the layers was 0.2 to 0.6 too high, so a large birefringence may be half the real one, and a small one many times too small or of the wrong sign.", "The onsets share the error of HSE06's gap. In our tests on 150 semiconductors to which it gave 1 to 4 eV, HSE06 missed the measured gap by 0.3 eV on average, and was up to about 1 eV too narrow in ionic ones.", "Coordinates of k are in the reciprocal axes of the conventional cell.", "The remaining notes are on the crystal's structure and ground state.", "DFT overbinds the Cl₃⁻ ion. In our test of the free ion, Cl⁻ and Cl₂ bind by 1.07 eV in CCSD(T), but by 1.50 in r²SCAN and 1.29 in HSE06. So a crystal that holds it can seem more stable than it is, by about that difference for each ion. In our tests on three salts of Br₃⁻ and I₃⁻, which are measured from the solid halogens, r²SCAN and HSE06 differed by under 0.1 eV, against 0.6 to 0.7 for those of F₃⁻.", "The gap of a halide in r²SCAN+rVV10 is typically 25 to 35% too narrow, by our tests."], "caution": "The crystal's structure or ground state is in some doubt; see the notes after the results.", "structure": {"cell": {"a": 7.842, "b": 6.226, "c": 8.562, "beta": 119.71}, "sites": [["Rb", "2a", 0, 0, 0], ["Cl", "2a", 0.0435, 0, 0.6281], ["Cl", "2a", 0.2923, 0, 0.439], ["Cl", "2a", 0.3382, 0, 0.8601], ["Cl", "2a", 0.4747, 0, 0.333], ["Cl", "2a", 0.6712, 0, 0.1245]], "relaxed_in": "r²SCAN+rVV10", "starting_structure": "a calculated one from the Alexandria database"}, "values": {"refractive_index_at_long_wavelengths": 1.86, "electronic_permittivity": 3.46, "refractive_index_at_589_nm": 1.94, "refractive_index_at_589_nm_by_polarisation": {"along b": 1.54, "at 14° from c": 1.93, "at 44° from a": 2.28}, "birefringence_at_long_wavelengths": 0.623, "birefringence_at_589_nm": 0.747, "abbe_number": 14, "onset_of_direct_absorption_at_1_per_μm_eV": 3.88, "onset_above_band_gap_eV": 0.28, "onset_of_direct_absorption_at_10_per_μm_eV": 4.24, "direct_absorption_at_589_nm_per_μm": 0, "efficiency_of_an_ideal_solar_cell_0.5_μm_thick_by_direct_absorption_percent": 0.2}, "ground_state": {"method": "r²SCAN+rVV10", "program": "dft", "energy_above_hull_meV_per_atom": 35, "magnetic_order": "none"}, "notes_on_the_results": {"notes": ["Every transition is moved up by 1.12 eV, which makes the least direct gap 3.64 eV, as in HSE06. The band gap in HSE06 is 3.60 eV, and without phonons nothing is absorbed between the two.", "The transition across r²SCAN+rVV10's least direct gap, at the zone-boundary point k = (1, 0, −0.5), is forbidden or nearly so: its Kane energy 2|p|²/m is under 0.01 eV. The first transition at that point whose mean Kane energy is 1 eV or more lies 0.95 eV higher.", "Some polarisation reaches 1 per μm at 3.80 eV, and at 4.10 eV all of them do, a spread of 0.30 eV. The first polarisation lies at 52° from a and the last along b, 90° apart.", "Up to 11 eV, the mean ε₂, smoothed by 0.1 eV, has peaks of 9.6 at 4.7 eV, 1.4 at 7.1 eV and 4.4 at 9.5 eV.", "The remaining notes are on the crystal's structure and ground state.", "The crystal's relaxation moved far from the starting structure."]}, "run_times": {"this_property": ["HSE06 single point with band energies (6 atoms, 63 k-points, bands at 7 k-points): 12 s on 16 vCPUs (AMD EPYC).", "r²SCAN+rVV10 single point with independent-particle optics (6 atoms, 98 k-points, 55 bands, k·p interpolation between the k-points): 28 s on 4 vCPUs (AMD EPYC).", "r²SCAN+rVV10 single point with independent-particle optics (6 atoms, 98 k-points, 1 k-point for the optics, 14 empty bands): 28 s on 4 vCPUs (AMD EPYC).", "Together these used 6.9 vCPU-minutes."]}}